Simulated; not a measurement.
{"formula": "Ba3Sc2Cr2As2O5", "space_group": "I4/mmm", "property": "surface energy and work function", "of": {"face": "(0 0 1)", "terminations": ["half a plane of Ba, with As at 1.81 Å beneath it as cut", "half a plane of Ba, with 2 O at 1.71 Å beneath it as cut"]}, "method": {"name": "r²SCAN on a slab", "program": "dft", "known_error": "In our r²SCAN tests on four faces of Fe and Ni, work functions were 0.25 to 1.0 eV too low, and Fe's mean surface energy matched measurement; other magnets' are untested."}, "notes": ["Those differ slightly, which adds to the error of any difference between the runs, and can by itself fail a check.", "The slab was started in the crystal's magnetic order, and no other was tried at the face.", "The surface stress is rough: in our test on one face of a metal, it went from 0.8 to 1.9 N/m with the mesh and the thickness.", "The moments are sizes, for each element's outermost atoms, however deep those lie. Each is within a sphere whose radius is about 0.4 of its atom's shortest bond, so a change in that bond at the face changes the value by that alone.", "The cut leaves half of one plane on each side, and a face that ends in a whole plane can have very different values.", "The cut breaks 11.6 Ba–As (3.45 Å) and 11.6 Ba–O (2.69 Å) bonds per nm², for the two new faces together.", "The slab's two sides differ, so its energy and stress are their means, and any pair of numbers is in the order of the terminations.", "The slab is bare and stoichiometric. A learned potential (PET-OMat) chose its cut and starting positions, from which r²SCAN relaxed it, with its middle held. A reconstruction may have been missed, and no other thickness was tried.", "The remaining notes are on the crystal's structure and ground state.", "Without a U, r²SCAN can turn an insulating oxide or halide with moments into a metal.", "r²SCAN can give a metal moments that are too large, or that the real one lacks, and can choose the wrong order."], "caution": "Some of these results are doubtful; see the notes after them.", "values": {"mean_surface_energy_J_per_m2": 0.98, "work_function_eV": [1.4, 1.07], "mean_tensile_surface_stress_averaged_over_directions_N_per_m": 0.4, "outer_atoms_move_out_from_slab_middle_A": [{"Ba": -0.47}, {"Ba": -0.27}], "moment_within_spheres_of_topmost_atoms_μB": [{"Cr": 3.16}, {"Cr": 3.16}], "their_moment_within_spheres_in_the_crystal_μB": [{"Cr": 3.19}, {"Cr": 3.19}]}, "structure": {"cell": {"a": 4.157, "c": 29.087}, "sites": [["Ba", "2a", 0, 0, 0], ["Ba", "4e", 0, 0, 0.1365], ["Sc", "4e", 0, 0, 0.4319], ["Cr", "4d", 0, 0.5, 0.25], ["As", "4e", 0, 0, 0.3014], ["O", "2b", 0, 0, 0.5], ["O", "8g", 0, 0.5, 0.0777]], "relaxed_in": "r²SCAN", "starting_structure": "a calculated one from the Open Quantum Materials Database", "slab": {"atoms": 28, "thickness_A": 14.5, "surface_cell": {"a": 5.88, "b": 5.88, "gamma": 90.0}}}, "ground_state": {"method": "r²SCAN", "program": "dft", "energy_above_hull_meV_per_atom": 0, "magnetic_order": "antiferromagnetic"}, "notes_on_the_results": {"notes": ["A work function as low as this is doubtful, and the real one is probably higher.", "Another cut of this face gives 1.15 J/m², as the mean of its two sides."]}, "run_times": {"this_property": ["The learned potential PET-OMat, first guess at the structure, which DFT may not use (14 atoms): 7 s on 4 vCPUs (Intel Xeon).", "The learned potential PET-OMat, screening and relaxations of candidate slabs, 5 runs: from 71 s (at most 96 atoms, 1 face) to 2.4 min (at most 96 atoms, 12 faces) on 16 vCPUs, summing to 7.9 min.", "r²SCAN relaxation in a fixed cell, 4 runs (spin-polarised, cell with vacuum): from 43 s (14 atoms, 81 k-points, 6 steps) to 17 min (84 atoms, 15 k-points, 10 steps) on 16 vCPUs (AMD EPYC), summing to 27 min.", "r²SCAN single point, 9 runs (spin-polarised): from 57 s (14 atoms, 169 k-points, cell with vacuum) to 12 min (84 atoms, 28 k-points, cell with vacuum) on 16 vCPUs (AMD EPYC), summing to 43 min.", "r²SCAN relaxation in a fixed cell (28 atoms, 49 k-points, spin-polarised, cell with vacuum, 6 steps): 17 min on 16 vCPUs (AMD EPYC).", "r²SCAN single point (28 atoms, 100 k-points, spin-polarised, cell with vacuum): 10 min on 16 vCPUs (AMD EPYC).", "Together these used 28 vCPU-hours.", "These runs were for 5 cuts of its faces together."]}}